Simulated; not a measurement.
{"formula": "EuOs2P2", "space_group": "I4/mmm", "property": "plasma frequency and Fermi velocity", "method": {"name": "r²SCAN", "program": "The DFT code and BoltzTraP2 26.3.1", "known_error": "In our tests on 28 metals, its plasma frequencies missed the measured ones by 13% in the median and were mostly too high, most of all in the magnets Fe and FeSn, at 1.7 and 2.6 times the measured."}, "notes": ["BoltzTraP2 interpolated the bands from 210 irreducible k-points. The sums over the Fermi surface are at 300 K, without spin–orbit coupling. The plasma frequency is Drude's, unscreened. All electrons are taken to have one mean free path λ, which isn't calculated. Correlations that make electrons heavier are left out.", "These are the figures of the magnetic order that is given, and can change much with that order.", "The remaining notes are on the crystal's structure and ground state.", "A real form can lie above another if it is made at high pressure or temperature. DFT can also misrank two forms, as r²SCAN puts rutile above anatase, and hcp Co above bcc.", "r²SCAN puts Eu's filled 4f levels too high, which narrows the gap of a compound of divalent Eu or closes it, and its volume can be 5% too small.", "r²SCAN can choose the wrong magnetic order in a metal."], "caution": "The crystal's structure or ground state is in some doubt; see the notes after the results.", "structure": {"cell": {"a": 4.055, "c": 10.739}, "sites": [["Eu", "2a", 0, 0, 0], ["Os", "4d", 0, 0.5, 0.25], ["P", "4e", 0, 0, 0.3562]], "relaxed_in": "r²SCAN", "starting_structure": "a calculated one from the Materials Project"}, "values": {"plasma_frequency_eV": 3.64, "rms_fermi_velocity_1e5_m_per_s": 4.42, "resistivity_times_mean_free_path_1e-16_ohm_m2": 17.4, "lowest_plasma_frequency_eV": 3.52, "highest_plasma_frequency_eV": 3.87, "resistivity_times_mean_free_path_along_best_axis_1e-16_ohm_m2": 14.8, "resistivity_times_mean_free_path_along_worst_axis_1e-16_ohm_m2": 19.1, "spin_polarisation_of_current_percent": -12}, "ground_state": {"method": "r²SCAN", "program": "dft", "energy_above_hull_meV_per_atom": 8, "magnetic_order": "ferromagnetic"}, "notes_on_the_results": {"notes": ["The plasma frequency is 3.52 eV in the ab plane and 3.87 along c, with a root mean square of 3.64.", "The resistivity times λ is 19.1 × 10⁻¹⁶ Ω m² in the ab plane and 14.8 along c, with a harmonic mean of 17.4.", "The mean plasma frequency is 2.42 eV for the majority spin and 2.73 eV for the minority spin, which add in squares. In these sums the two spins have 0.31 and 0.15 states per eV and atom, with root-mean-square velocities of 3.59 and 5.75 × 10⁵ m/s. With one relaxation time, the current's spin polarisation is 12%, in favour of the minority spin.", "The remaining notes are on the crystal's structure and ground state.", "The crystal lies 8 meV per atom above another structure of this formula, one from our own calculations in space group Fddd."]}, "run_times": {"this_property": ["r²SCAN single point with band energies (5 atoms, 972 k-points, bands at 89 k-points, spin-polarised): 22 s on 4 vCPUs (AMD EPYC).", "r²SCAN single point with band energies, 2 runs (5 atoms, 972 k-points, spin-polarised): 15 s (bands at 320 k-points) and 16 s (bands at 210 k-points) on 16 vCPUs (AMD EPYC).", "BoltzTraP2, band interpolation and Boltzmann transport, 2 runs (5 atoms, 15 bands): 11 s (89 irreducible k-points) and 11 s (210 irreducible k-points) on 4 vCPUs (AMD EPYC).", "Together these used 11 vCPU-minutes."]}}